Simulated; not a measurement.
{"material": "amorphous SiO₂/largely crystalline HfO₂ with an oxide layer of Dy, at 10.9×10¹⁴ cations/cm²", "family": "thinner and thicker dipole layers between amorphous silica and largely crystalline hafnia", "design": {"dopant": "Dy", "codopant": null, "share": 50, "cations": 12}, "added_cations_1e14_per_cm2": {"Dy": 10.88}, "method": "Learned potentials made this structure. NEP89 quenched the two films, and PET-MAD relaxed them, and then, with every mass set to 25 u, melted the middle of the stack at 5000 K, held it at 3200 K for 4.5 ps, cooled it to 1400 K in 9 ps and then to 100 K, and relaxed it. r²SCAN in our DFT code at 500 eV (PAW, Γ point, dipole correction) then relaxed it for up to 12 steps, towards 0.12 eV/Å. Atoms tagged 0 stayed where the potentials put them, and those tagged 2 moved as one body. The undoped stacks' and crystalline oxides' values were calculated beforehand in our DFT code, with the same PAW files. A threshold shift is the vacuum step of a blank, which is the same stack with a layer of HfO₂, less this stack's. The learned potential is poor for open 4f shells, so it melted Y in place of Dy, and only the DFT relaxation tells the two apart. There Dy is trivalent, with its 4f electrons held in the core, so their levels are left out of the gap. The blank's layer has as many cations as this one. What HSE06 adds to the blank is taken from a blank with eight. No cell was tested for whether bonds still join the silica to the hafnia.", "check_against_measurements": "At this dose the method failed its check. With La, Al and Y, mean shifts from the blank were 0.37 V off, where predicting no shift gives 0.29, though the three came out in the measured order. From the stack with no layer, which wasn't the check's zero, they were 0.20 V off. The measured values were interpolated or scaled from other doses, and the other elements and quantities are unchecked at this one. Measured with Dy alone, in other stacks: about −0.25 V from a 1 nm cap, of which an unknown share reached the interface (Van Elshocht et al., Journal of Vacuum Science and Technology B 27, 209, 2009).", "limits": "There is no silicon channel, gate metal or fixed charge, and the layer was put at the interface by hand. The potentials have no explicit long-range electrostatics. PET-MAD's energies favour large dipoles more than r²SCAN's do, so it probably exaggerates differences between layers. The slab's free faces can set its gap. The melt's height is fixed by an assumed volume for each oxide, which the added thickness mostly repeats.", "note": "This is one small glass. Its step scatters from glass to glass by 0.6 to 1.2 V, depending on the layer, so only the mean of many is a prediction. A state's shares are as our DFT code divides it among the atoms, and another division would give other shares.", "caution": "Some of these results are doubtful; see the notes after them.", "zero_of_the_shifts": "The blank only adds HfO₂ to HfO₂, which should shift nothing, yet its vacuum step lies 0.41 ± 0.05 V from that of the stack with no layer, for an unknown cause. So the zero of these shifts is unsure by about that much, and those from the blank were mostly more negative than the measured ones.", "threshold_shift_of_all_cells_V": {"mean": -0.648, "standard_error": 0.07, "cells": 127, "mean_from_the_stack_with_no_layer": -0.243}, "r2SCAN": {"vacuum_step_hafnia_less_silica_eV": -2.767, "slab_gap_eV": 3.613, "highest_filled_state_shares": {"Si": 0.04, "O": 0.94, "Hf": 0.0, "Dy": 0.02}, "lowest_empty_state_shares": {"Si": 0.0, "O": 0.39, "Hf": 0.61, "Dy": 0.0}, "threshold_shift_V": 0.691, "largest_force_left_eV_per_angstrom": 0.064, "dopants": {"Dy": {"effective_coordination_number": 5.69, "oxygen_bond_angstrom": 2.288, "share_of_its_oxygens_on_Si": 0.55, "share_of_its_oxygens_on_Hf": 0.43}}, "Si_O_Si_bridges": 37, "oxygens_on_one_Si": 22, "O_O_bonds": 0}, "structure_from_the_learned_potentials": {"cell_angstrom": [10.5, 10.5, 30.0], "elements": "Si Si Si O O Si O Si O O O O O Si O Si O Si O O O Si O O Si O O O O O Si Si Si O Si Si O Si O O O O Si O Si O O O O O Si Si O O O Si Si O O O Si O O Si O O O O O O O O Hf O O O Hf O O O O O O O O O O O Hf Hf O O O O Hf O Hf Hf Hf Hf Hf O O O O Hf O Hf O Hf Hf O O O O Hf O O Hf O Hf Hf Hf O O Hf Hf O Hf Hf O O O O Hf O O O O O O O O O Dy O O O O Dy Dy Dy O O O O O Dy O O Dy O O Dy Dy O Dy O Dy Dy Dy O O O", "tags": "100000100111101010100010000011111100110000011010001111111110111101101000122212212212222111111221112121211212122211211122211221112212212111221221111111111111111111111111111111", "positions_angstrom": [[4.766, 6.349, 11.626], [4.351, 6.326, 8.646], [2.448, 8.462, 7.797], [2.838, 4.144, 5.957], [7.627, 9.33, 5.099], [5.653, 1.527, 7.546], [4.924, 9.53, 10.488], [7.677, 0.293, 5.793], [6.146, 0.677, 6.227], [3.967, 9.308, 15.448], [9.789, 8.081, 10.204], [3.974, 6.522, 10.212], [2.818, 8.437, 17.509], [7.079, 5.138, 5.899], [10.155, 7.858, 12.783], [1.261, 4.443, 6.206], [2.308, 3.816, 10.203], [0.442, 7.311, 6.147], [2.612, 0.19, 10.275], [1.574, 8.473, 6.413], [0.241, 3.421, 5.405], [9.214, 2.897, 5.722], [7.65, 3.329, 10.934], [8.537, 1.519, 5.062], [8.112, 7.9, 5.729], [5.745, 7.101, 8.487], [7.882, 7.853, 7.35], [10.353, 6.924, 7.598], [10.223, 3.456, 10.218], [2.578, 6.948, 15.375], [0.236, 7.253, 9.165], [9.777, 8.941, 11.584], [6.674, 3.978, 12.074], [0.61, 5.875, 9.935], [7.291, 6.694, 8.339], [4.309, 4.074, 6.635], [5.741, 7.544, 12.213], [1.298, 3.299, 14.328], [3.362, 9.729, 8.145], [4.557, 2.524, 6.947], [8.149, 4.062, 5.337], [8.451, 0.153, 7.211], [8.473, 1.536, 8.079], [1.317, 4.359, 13.108], [3.982, 10.335, 9.495], [7.405, 5.312, 7.491], [1.468, 8.297, 9.074], [3.285, 7.091, 7.711], [7.002, 2.208, 8.149], [9.685, 7.836, 5.295], [5.378, 10.174, 15.376], [9.04, 2.508, 10.789], [7.975, 6.443, 9.733], [2.299, 1.318, 12.449], [0.422, 1.86, 14.216], [9.328, 1.57, 13.913], [3.601, 7.875, 16.176], [8.902, 1.335, 9.646], [2.372, 9.259, 12.757], [4.376, 4.826, 8.07], [1.912, 10.42, 11.705], [5.978, 5.276, 11.284], [4.98, 7.185, 16.577], [0.962, 4.31, 9.502], [0.984, 4.418, 7.826], [4.951, 0.971, 8.885], [8.166, 9.113, 11.857], [9.368, 2.627, 7.32], [7.994, 2.784, 19.393], [7.318, 6.586, 5.164], [1.026, 5.926, 5.569], [5.529, 4.662, 5.709], [6.298, 9.867, 20.793], [3.77, 6.429, 23.115], [6.257, 1.183, 24.874], [3.77, 9.928, 23.117], [6.321, 3.05, 20.664], [6.3, 6.429, 22.917], [1.053, 6.425, 22.938], [5.046, 6.603, 19.242], [6.256, 4.68, 24.872], [3.458, 1.175, 24.935], [5.22, 2.984, 19.026], [8.697, 8.177, 24.938], [1.012, 4.676, 24.894], [6.257, 8.185, 24.867], [9.027, 2.922, 23.123], [7.983, 9.131, 17.807], [9.119, 8.114, 19.25], [1.176, 9.755, 17.484], [10.398, 8.103, 17.336], [2.399, 8.146, 21.173], [6.703, 9.246, 15.558], [6.299, 9.936, 22.913], [2.309, 6.426, 24.518], [2.323, 4.47, 17.602], [1.146, 9.737, 20.887], [9.067, 4.672, 19.338], [10.144, 1.174, 23.418], [9.389, 1.292, 19.483], [7.55, 9.927, 24.502], [5.064, 8.168, 21.289], [1.054, 9.927, 22.937], [2.395, 4.749, 21.002], [0.556, 3.96, 15.595], [2.309, 2.925, 24.517], [2.354, 0.92, 16.999], [10.142, 4.674, 23.42], [10.333, 8.171, 21.212], [7.55, 6.427, 24.504], [2.309, 9.926, 24.518], [9.026, 9.925, 23.121], [2.567, 2.425, 19.522], [5.349, 1.205, 21.19], [6.302, 2.925, 22.915], [1.206, 6.405, 20.825], [10.34, 4.674, 21.256], [2.48, 10.035, 19.409], [7.55, 2.923, 24.504], [3.457, 8.176, 24.934], [4.888, 4.679, 23.398], [6.871, 7.59, 17.057], [6.414, 6.48, 20.696], [1.054, 2.92, 22.936], [3.772, 2.928, 23.119], [3.692, 8.17, 19.582], [1.297, 3.105, 20.876], [10.278, 6.382, 19.335], [4.887, 8.18, 23.396], [4.89, 1.178, 23.398], [0.955, 9.646, 15.508], [1.013, 8.178, 24.895], [8.696, 4.673, 24.936], [0.191, 1.18, 21.18], [10.143, 8.177, 23.42], [7.926, 0.325, 20.304], [0.013, 3.091, 19.296], [10.389, 9.843, 19.267], [1.014, 1.178, 24.895], [8.7, 1.173, 24.936], [7.966, 6.805, 15.688], [9.027, 6.426, 23.126], [3.456, 4.678, 24.933], [9.816, 1.079, 17.5], [2.496, 0.448, 14.499], [0.025, 6.405, 14.934], [8.932, 0.075, 14.459], [2.775, 2.733, 14.584], [9.163, 1.855, 12.309], [1.663, 6.68, 13.372], [8.928, 4.803, 15.21], [7.897, 0.664, 16.388], [3.634, 5.782, 12.619], [0.279, 10.201, 11.51], [7.728, 6.55, 18.685], [2.386, 6.612, 19.18], [7.692, 4.818, 13.104], [0.981, 6.084, 17.039], [5.44, 3.066, 12.482], [7.58, 4.837, 20.731], [9.64, 8.381, 15.101], [7.598, 8.177, 20.664], [5.139, 4.663, 21.226], [4.107, 1.087, 18.518], [1.134, 2.745, 17.374], [5.142, 9.672, 19.134], [3.236, 3.391, 12.123], [5.193, 0.27, 13.898], [6.058, 9.72, 12.177], [7.851, 6.719, 11.751], [3.731, 4.688, 19.232], [9.454, 4.714, 17.373], [5.545, 0.783, 16.568], [8.455, 2.497, 14.95]]}, "structure_after_r2SCAN": {"cell_angstrom": [10.5, 10.5, 30.0], "elements": "Si Si Si O O Si O Si O O O O O Si O Si O Si O O O Si O O Si O O O O O Si Si Si O Si Si O Si O O O O Si O Si O O O O O Si Si O O O Si Si O O O Si O O Si O O O O O O O O Hf O O O Hf O O O O O O O O O O O Hf Hf O O O O Hf O Hf Hf Hf Hf Hf O O O O Hf O Hf O Hf Hf O O O O Hf O O Hf O Hf Hf Hf O O Hf Hf O Hf Hf O O O O Hf O O O O O O O O O Dy O O O O Dy Dy Dy O O O O O Dy O O Dy O O Dy Dy O Dy O Dy Dy Dy O O O", "tags": "100000100111101010100010000011111100110000011010001111111110111101101000122212212212222111111221112121211212122211211122211221112212212111221221111111111111111111111111111111", "positions_angstrom": [[4.74, 6.416, 11.594], [4.351, 6.326, 8.646], [2.448, 8.462, 7.797], [2.838, 4.144, 5.957], [7.627, 9.33, 5.099], [5.653, 1.527, 7.546], [4.747, 9.589, 10.552], [7.677, 0.293, 5.793], [6.146, 0.677, 6.227], [3.878, 9.401, 15.228], [9.719, 8.22, 10.038], [3.938, 6.586, 10.195], [2.739, 8.538, 17.274], [7.079, 5.138, 5.899], [10.088, 7.964, 12.596], [1.261, 4.443, 6.206], [2.327, 3.934, 10.172], [0.442, 7.311, 6.147], [2.514, 0.363, 10.134], [1.574, 8.473, 6.413], [0.241, 3.421, 5.405], [9.214, 2.897, 5.722], [7.633, 3.397, 10.784], [8.537, 1.519, 5.062], [8.112, 7.9, 5.729], [5.745, 7.101, 8.487], [7.882, 7.853, 7.35], [10.353, 6.924, 7.598], [10.233, 3.513, 10.158], [2.489, 7.03, 15.164], [0.217, 7.302, 9.139], [9.69, 9.065, 11.415], [6.667, 4.046, 11.922], [0.58, 5.944, 9.953], [7.291, 6.694, 8.339], [4.309, 4.074, 6.635], [5.702, 7.617, 12.191], [1.243, 3.426, 14.159], [3.362, 9.729, 8.145], [4.557, 2.524, 6.947], [8.149, 4.062, 5.337], [8.451, 0.153, 7.211], [8.473, 1.536, 8.079], [1.242, 4.46, 12.93], [3.915, 10.405, 9.475], [7.405, 5.312, 7.491], [1.486, 8.304, 9.087], [3.285, 7.091, 7.711], [7.002, 2.208, 8.149], [9.685, 7.836, 5.295], [5.243, 10.326, 15.16], [9.034, 2.59, 10.697], [7.996, 6.452, 9.729], [2.177, 1.471, 12.302], [0.386, 1.967, 14.153], [9.301, 1.679, 13.801], [3.515, 7.968, 15.942], [8.915, 1.352, 9.634], [2.276, 9.419, 12.604], [4.376, 4.826, 8.07], [1.807, 10.572, 11.551], [5.958, 5.372, 11.202], [4.904, 7.289, 16.342], [0.962, 4.384, 9.482], [0.984, 4.418, 7.826], [4.967, 0.971, 8.892], [8.087, 9.225, 11.738], [9.368, 2.627, 7.32], [7.889, 2.859, 19.144], [7.318, 6.586, 5.164], [1.026, 5.926, 5.569], [5.529, 4.662, 5.709], [6.18, 9.952, 20.509], [3.655, 6.52, 22.842], [6.142, 1.273, 24.601], [3.655, 10.019, 22.844], [6.197, 3.15, 20.382], [6.184, 6.52, 22.645], [0.937, 6.516, 22.666], [4.868, 6.662, 19.018], [6.141, 4.771, 24.599], [3.342, 1.266, 24.662], [5.108, 3.085, 18.764], [8.582, 8.268, 24.665], [0.896, 4.766, 24.622], [6.142, 8.276, 24.595], [8.911, 3.013, 22.85], [7.928, 9.267, 17.424], [8.987, 8.216, 18.931], [1.084, 9.843, 17.235], [10.317, 8.185, 17.088], [2.265, 8.221, 20.919], [6.578, 9.398, 15.184], [6.184, 10.027, 22.641], [2.194, 6.517, 24.245], [2.22, 4.546, 17.377], [1.025, 9.816, 20.627], [8.948, 4.747, 19.043], [10.029, 1.264, 23.145], [9.292, 1.379, 19.211], [7.435, 10.018, 24.229], [4.934, 8.268, 21.029], [0.938, 10.018, 22.664], [2.257, 4.847, 20.734], [0.497, 4.111, 15.413], [2.193, 3.015, 24.245], [2.295, 0.996, 16.776], [10.026, 4.764, 23.147], [10.2, 8.263, 20.953], [7.434, 6.517, 24.232], [2.193, 10.017, 24.246], [8.911, 10.016, 22.848], [2.45, 2.507, 19.279], [5.224, 1.294, 20.909], [6.186, 3.016, 22.642], [1.057, 6.502, 20.547], [10.205, 4.756, 20.989], [2.383, 10.134, 19.185], [7.434, 3.014, 24.231], [3.342, 8.267, 24.661], [4.773, 4.769, 23.126], [6.814, 7.73, 16.668], [6.269, 6.588, 20.415], [0.939, 3.011, 22.663], [3.657, 3.018, 22.846], [3.557, 8.248, 19.323], [1.168, 3.203, 20.602], [10.111, 6.478, 19.082], [4.772, 8.271, 23.123], [4.774, 1.269, 23.125], [0.901, 9.738, 15.283], [0.898, 8.268, 24.622], [8.58, 4.764, 24.663], [0.053, 1.273, 20.92], [10.027, 8.267, 23.147], [7.796, 0.379, 19.935], [-0.094, 3.191, 19.002], [10.282, 9.922, 19.01], [0.898, 1.269, 24.622], [8.584, 1.264, 24.664], [7.901, 6.953, 15.298], [8.912, 6.516, 22.853], [3.341, 4.768, 24.66], [9.763, 1.154, 17.254], [2.445, 0.565, 14.301], [-0.03, 6.493, 14.69], [8.886, 0.179, 14.298], [2.722, 2.878, 14.436], [9.16, 1.993, 12.226], [1.585, 6.732, 13.139], [8.861, 4.917, 14.951], [7.8, 0.765, 16.165], [3.626, 5.833, 12.594], [0.18, 10.333, 11.368], [7.567, 6.726, 18.324], [2.22, 6.714, 18.905], [7.698, 4.877, 12.946], [0.897, 6.163, 16.767], [5.447, 3.14, 12.368], [7.434, 4.958, 20.387], [9.608, 8.496, 14.831], [7.463, 8.266, 20.367], [5.019, 4.741, 20.977], [4.002, 1.164, 18.298], [1.07, 2.802, 17.109], [5.034, 9.732, 18.868], [3.251, 3.463, 12.05], [4.968, 0.488, 13.729], [5.985, 9.795, 12.148], [7.806, 6.824, 11.722], [3.603, 4.768, 18.983], [9.3, 4.863, 17.109], [5.457, 0.857, 16.403], [8.406, 2.598, 14.816]]}, "notes_on_the_results": {"known_limit": "Where our DFT code holds a lanthanide's 4f shell in the core, it uses pslibrary's PAW files with an added f projector. That projector was set by agreement with VASP, so a repeat in VASP isn't wholly independent. "}, "run_times": ["melt and quench of 2 cells with the learned potential PET-MAD, 64 runs (174 atoms): 2,479 to 5,408 s each on 4 vCPUs (AMD EPYC, Intel Xeon).", "r²SCAN relaxation in our DFT code, 127 runs (174 atoms): 151 to 1,354 s each on 16 vCPUs (AMD EPYC, Intel Xeon).", "HSE06 single point in our DFT code, 4 runs (174 atoms): 646 to 1,273 s each on 16 vCPUs (AMD EPYC, Intel Xeon)."]}